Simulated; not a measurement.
{"material": "amorphous Ta₆₂Ba₁₅Zr₁₃Ge₁₀ oxide", "nominal_atomic_percent": {"Ba": 4.75, "Ge": 3.16, "O": 68.35, "Ta": 19.62, "Zr": 4.11}, "how_its_cells_were_made": "The learned potential PET-MAD-S 1.6 cooled 6 melts of about 102 atoms (starting temperature 4000 to 4500 K) at 88 to 98 K/ps, with its pressure corrected to DFT's, to 45% of their starting temperature, and then to 300 K in a few ps. VASP, in r²SCAN+rVV10 without spin, then relaxed each glass's atoms and volume at 0 K. Springs kept the hot anions from pairing. So fast a quench leaves more disorder than a real glass has, and the composition may really crystallise or unmix.", "cell": "Number 1 of 6. One cell's values scatter about the glass's.", "atoms_in_the_cell": {"Ba": 5, "Ge": 3, "O": 69, "Ta": 20, "Zr": 4}, "structure": {"method": "A learned potential's quench, last relaxed in r²SCAN+rVV10 by our DFT code.", "cubic_cell_side_angstrom": 11.521, "positions_angstrom": {"Ba": [[0.13, 6.94, 6.5], [4.74, 3.26, 4.48], [11.21, 8.59, 0.93], [1.76, 4.53, 1.69], [7.46, 0.69, 11.12]], "Ge": [[8.39, 6.57, 6.46], [8.51, 4.47, 8.65], [5.26, 2.01, 8.08]], "O": [[4.75, 7.26, 8.11], [6.77, 6.09, 6.31], [3.58, 3.12, 0.26], [0.71, 11.34, 3.81], [7.61, 5.7, 1.38], [11.11, 4.29, 5.87], [7.06, 7.75, 8.95], [2.62, 9.55, 2.15], [8.91, 8.23, 6.63], [5.51, 3.3, 6.95], [6.64, 10.02, 9.77], [6.73, 7.6, 2.81], [2.25, 7.4, 4.79], [1.36, 3.06, 7.53], [4.94, 5.56, 11.51], [8.96, 8.45, 3.91], [11.35, 11.45, 10.28], [7.93, 9.67, 0.69], [5.21, 10.48, 0.64], [1.87, 8.91, 11.02], [5.16, 9.56, 6.91], [9.31, 5.74, 7.71], [11.16, 9.52, 5.7], [0.12, 9.2, 8.68], [4.53, 8.69, 4.41], [5.0, 0.42, 4.9], [4.2, 4.37, 9.16], [2.68, 11.48, 0.28], [6.61, 3.27, 0.32], [9.63, 11.21, 4.21], [2.22, 3.78, 4.5], [9.3, 9.63, 9.81], [6.52, 7.73, 0.19], [2.3, 7.91, 7.72], [11.51, 11.15, 1.25], [1.53, 1.74, 9.94], [4.1, 5.81, 6.1], [8.09, 1.55, 5.48], [7.38, 10.4, 5.4], [9.09, 2.47, 3.27], [8.61, 3.0, 7.69], [9.16, 7.13, 10.91], [5.56, 2.1, 9.78], [11.42, 5.55, 0.19], [4.04, 9.16, 9.93], [2.36, 10.86, 8.63], [6.86, 4.81, 9.01], [2.51, 9.93, 5.74], [9.47, 4.42, 10.07], [11.2, 2.24, 4.44], [5.82, 4.6, 2.52], [6.42, 10.42, 3.13], [11.02, 4.65, 3.1], [9.8, 6.71, 1.98], [6.51, 0.78, 7.72], [3.69, 1.38, 7.84], [1.5, 7.15, 2.15], [6.58, 2.06, 2.8], [9.19, 3.74, 1.09], [0.47, 2.09, 1.33], [9.36, 6.12, 4.98], [8.16, 4.72, 3.6], [3.98, 6.17, 2.73], [9.16, 0.81, 9.08], [4.53, 8.19, 1.48], [0.25, 0.2, 7.51], [1.83, 1.2, 5.9], [8.87, 0.43, 1.93], [9.29, 10.97, 7.04]], "Ta": [[5.61, 6.26, 1.55], [9.95, 3.96, 4.29], [9.26, 9.69, 5.34], [0.98, 0.79, 0.1], [5.52, 10.26, 5.04], [1.03, 3.0, 5.6], [8.27, 1.17, 7.27], [10.37, 10.84, 8.81], [2.95, 7.75, 3.04], [1.94, 9.16, 9.08], [4.93, 3.72, 10.79], [3.4, 9.74, 0.46], [5.5, 8.94, 8.71], [7.49, 3.59, 2.0], [1.04, 10.93, 5.57], [8.45, 6.67, 3.17], [1.83, 1.32, 8.16], [9.65, 5.37, 0.2], [6.35, 9.26, 1.59], [7.9, 8.46, 10.49]], "Zr": [[3.73, 7.74, 6.19], [10.74, 0.87, 2.74], [7.78, 0.66, 3.62], [5.29, 5.3, 7.7]]}}, "density": {"method": "The volume that VASP's r²SCAN+rVV10 gave after the learned potential's quench.", "known_error": "It was 4% from the measured density (root mean square) in 45 oxide glasses and dense films.", "g_per_cm3": 6.51}, "thermal_conductivity": {"method": "Calculated by the harmonic theory of Allen and Feldman, in r²SCAN+rVV10 without spin, by our plane-wave PAW DFT code. That relaxed the cell's atoms again at its volume, to 0.003 eV/Å, and found its force constants by perturbation theory, at 500 eV and Γ. They were interpolated to 4×4×4 wavevectors, with the long-ranged forces of the Born charges. A mode's diffusivity sums its couplings to the others by the heat flux, and we gave that sum's delta function a Gaussian's standard deviation of 1 meV, which is four spacings of the lower half of the modes. The modes have Bose–Einstein statistics, and the structure is frozen at every temperature. Anharmonicity, the long free paths of sound waves, any electrons' heat and a film's interfaces are left out.", "known_error": "It usually reads low, and it failed its check on films. For about 55 bulk oxide glasses at room temperature, it gave a median 0.8 of the measured value, and 0.65 to 1.1 for eight in ten. About a quarter of those were measured as diffusivities, which we multiplied by our own heat capacities. For 19 oxide and nitride films the median was 0.8 too, but that range was 0.5 to 1.6, and it predicted the changes between one laboratory's films no better than assuming none. In–Zn and In–Ga–Zn oxides read 0.45 to 0.75, and no oxide of Hf or Zr could be checked. Other temperatures are nearly unchecked, and the cold values can be much lower still, as Si₃N₄'s was at 100 K.", "at_300_k_w_per_m_k": 0.565, "along_x_y_and_z_at_300_k_w_per_m_k": [0.515, 0.543, 0.637], "by_temperature_w_per_m_k": {"100 K": 0.31, "150 K": 0.405, "200 K": 0.474, "250 K": 0.526, "300 K": 0.565, "400 K": 0.615, "500 K": 0.644, "600 K": 0.662}}, "dielectric_response": {"method": "Perturbation theory in r²SCAN+rVV10 by our DFT code, on a shifted 2×2×2 mesh, with the ions' part from the harmonic modes at Γ. One soft mode can dominate that part in a cell.", "known_error": "These weren't themselves checked against measurements. In 356 oxide cells both constants were a median 2% above those of a method in VASP, whose static constant erred by about 25% against measured oxides. That one was 1.6 to 1.8 times too high for five of nine films with much La or Zr, and only 0.4 to 0.6 of the four highest measured constants, those of Nb₂O₅, SrTa₂O₆, LaLuO₃ and a bismuth borate.", "electronic_dielectric_constant": 3.76, "static_dielectric_constant": 15.3, "mean_born_charges_e": {"Ba": 2.94, "Ge": 3.74, "O": -2.25, "Ta": 5.44, "Zr": 5.15}}, "run_times": ["r²SCAN+rVV10 relaxation, perturbation theory with a field and Allen–Feldman sums in our DFT code (101 atoms): 744 s on 16 vCPUs (AMD EPYC)."]}